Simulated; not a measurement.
{"film": "amorphous In–Ga–Zn oxide (In:Ga:Zn = 1:4:1)", "defect": "one N in place of an O", "series": "N atoms in place of O in amorphous In–Ga–Zn oxide (In:Ga:Zn = 1:4:1), from site to site", "method": "Plane-wave PAW DFT in our DFT code, at the one k-point (¼, ¼, ¼) and at the film's own fixed lattice. r²SCAN found the structures, with the middle of a smooth cutoff at 330 eV in the searches and then at 540 eV. HSE06, DD-PBE0 and HISS are single points at those structures, at 510 eV. DD-PBE0 has 1/ε∞ = 0.294 of exact exchange, by the film's calculated ε∞, and HISS is a double range-separated hybrid. An even number of electrons was relaxed without spin, and then tested for a lower magnetic state in r²SCAN, but not in the hybrids. \"HSE06, relaxed\" is no single point, but has each structure converged again in HSE06. At each charge DFT relaxed starting structures about the site. Where a first round of those gave a form of the wanted sort, with an even number of electrons, a learned potential proposed more. The lowest form of that sort was taken, which needn't be the lowest in the cell. Where hops were searched, it then settled, step by step, into any lower minimum that it reaches with its charge kept, either over less than 0.2 eV or, if that minimum is no hop away, by a way no higher than its lowest hop. The film wasn't annealed about it. At −1 it's the ion N³⁻ at the chosen O's site, or within 2.5 Å of it. At 0 that N has one hole, and at +1 it's bonded to a neighbouring O, wherever the two then lie. A lone N with two holes, or one that is bonded to several O, wasn't searched. A single hole counts as trapped if two atoms have at least 0.45 of its spin in r²SCAN, by Hirshfeld's moments. r²SCAN tends to spread a hole, and to distort the film too little about it. It may find none where a hybrid would, and the hybrids' single points may bind one too weakly. That, or a missed form, would make the correlation energy U too low. A formation energy has the Fermi level at the same method's conduction edge, counts N from ½N₂ and O from ½O₂ at rest, and has Kumagai and Oba's correction for a charge's images. A level (q/q′) is the Fermi level at which those charges' lowest forms tie. Unless they say otherwise, levels are counted from the same method's conduction edge in the perfect cell, with its atoms at rest, so a positive one is in the band. The valence edge is that cell's highest filled level, and a level under it means that the holes would rather be in the band. Two charges' forms may lie at different places, and what is calculated from both then includes the energy of that move. The edges are from a 2×2×2 mesh through Γ. Electrons that spread over more than a quarter of the atoms are the band's, and give no value. Atoms' charges and spins, lengths and harmonic wavenumbers are r²SCAN's, the last with all but the defect's own atoms held. A free energy adds the ideal gases, those atoms' modes and an O₂'s spin states, less the chosen O's three modes for each O of the film that those atoms include or replace, and no other change in the film's vibrations or edges. To see whether the glass itself had relaxed, each of r²SCAN's forms was undone and relaxed, which can miss a gain. A form one hop away wasn't, and may include one. It's the end of a hop that was recorded, and others may end lower. In, Ga and Zn count as bonded to O, F or N within 2.65, 2.35 and 2.5 Å, and to Cl within 0.35 more. Two anions are bonded within 2.1 Å, or 2.3 with Cl. A metal's count of O leaves out an added O₂. Its bond to O is broken or made if it passes that length by 0.15 Å on both sides. Coordinates are in Å from the middle of the defect's anions, or from the O that has most of a lone hole, as are a form's distances to the chosen site and to other forms. The film's change leaves out any atom that is added or taken out, with its bonds.", "film's_making": "The film is modelled by 8 cubic, periodic and stoichiometric cells of 174 atoms, with no surface and no hydrogen of their own. A learned potential cooled each from a melt, at 10 K/ps from 1,900 to 700 K, at no pressure. r²SCAN relaxed the cells to zero pressure, though a cube keeps a shear stress of about 1 GPa, and aged them: it put a vacancy (neutral, and +2) or a proton at each O, or a hydride beside each metal atom, relaxed, undid that and relaxed again, and kept any form that was over 0.04 eV lower with no O–O or metal–metal bond. A wider search can still find lower ones. A sputtered or ALD film isn't made so, and its structure may differ.", "known_errors": "At 30 sites of ten such defects in three compositions, r²SCAN's search was repeated with up to twice the starts and other random shakes. Of their 55 forms, 51 kept their energy within 0.05 eV. The other four differed by 0.3 to 0.5 eV (20 to 35% of r²SCAN's mean gap), two each way, so a search can miss a lower form. In cells four times as large, relaxed again in r²SCAN at the lower cutoff and with no new search, 55 formation energies moved by 0.13 eV, and 39 levels by 0.12 (root mean squares; both about 9% of that gap). Those of charged added O, of two holes and of two trapped electrons moved by up to 0.5. At the same structures, 16 r²SCAN levels differed in VASP by 0.04 eV, and 47 formation energies by 0.08 (root mean squares; 3 and 6% of that gap). From each method's conduction edge, 27 two-electron levels of added O, and of N, F or Cl in an O's place, lay on average 0.60 eV higher in r²SCAN than in the RPA with G₀W₀'s edge, and 0.42 higher in HSE06 (20 and 14% of G₀W₀'s gap). DD-PBE0's and HISS's differed from the RPA's by 2 and 4% of it (root mean squares).", "lab_check": "No energy or level of this defect in an amorphous film was compared with a measurement, so those and their trends with composition are unchecked. In crystals, the enthalpies of making Zn₃N₂, GaN and InN from their metals' oxides and N₂, with O₂ given off, were compared with measured ones, at 298 K and with r²SCAN's harmonic modes. HSE06's were 8% too low (0.39 eV for each N; a root mean square), which misses our bar of 0.2 eV, DD-PBE0's 8%, r²SCAN's 6% and HISS's 3%. HSE06's changes between metals were off by 22% of the measured changes, within our bar of 50%. In crystalline ZnO, the (0/−1) level's depth under the conduction edge was compared with a measured optical threshold. HSE06's was 45% too shallow (0.95 eV), which misses our bar of 0.3 eV, r²SCAN's 72%, DD-PBE0's 30% and HISS's 27%, though a threshold can overstate a level's depth. There HSE06 puts most of the neutral form's hole on N, as is observed. The level's change between oxides is unchecked. HSE06's gap of amorphous InGaZnO₄ is 21% under measured ones, and DD-PBE0's and HISS's are 8 to 9% over.", "cell": {"atoms": "In12 Ga48 Zn12 O102", "side_Å": 12.95, "film's_density_g/cm³": 5.53}, "site": "cell 3, site 134 (InGaZn), an O that was chosen at random, apart from its cell's others", "that_O_in_the_perfect_film": {"its_metals_(and_how_many_O_each_has)": "Ga at 1.91 Å (5 O), Zn at 1.92 Å (4 O), In at 2.44 Å (6 O)", "Bader_charge_e": -1.29, "electron's_potential_energy_over_the_mean_at_O_eV": 0.58, "atoms_within_3.5_Å_of_it_xyz": "O 0.00 0.00 0.00; Ga 0.90 0.96 -1.39; Zn -1.86 0.33 0.34; In 1.88 -0.98 1.21; O 2.58 0.12 -0.61; Ga -0.18 1.23 2.48; O 1.58 0.89 2.19; O -0.60 1.42 -2.54; O -1.47 -0.12 2.59; O -0.98 2.51 1.43; O -2.64 -0.97 -1.24; Zn -1.24 -2.02 2.02; O -0.67 -1.33 -2.82; O 1.49 2.71 -0.84; Ga -1.49 -2.45 -1.46; O -1.45 -3.02 0.34; Ga -1.98 0.07 -2.77; O 0.66 -2.28 2.49"}, "cell's_gap_eV": {"r²SCAN": 1.98, "HSE06": 3.14, "DD-PBE0": 4.28, "HISS": 4.07, "HSE06, relaxed": 3.17}, "calculated_static_permittivity_in_the_correction": 11.9, "charges": [{"charge": "+1", "starting_structures": "33", "it_is": "N bonded to an O", "bonds": ["O–N at 1.556 Å"], "its_anions": [{"atom": "O", "its_metals_(and_how_many_O_each_has)": "Zn at 1.99 Å (4 O), Ga at 2.00 Å (5 O)", "Bader_charge_e": -0.92}, {"atom": "N", "its_metals_(and_how_many_O_each_has)": "Ga at 1.92 Å (3 O), Zn at 2.08 Å (3 O), In at 2.28 Å (4 O)", "Bader_charge_e": -0.91}], "from_the_chosen_site_Å": 2.33, "film's_change": {"furthest_move": "Zn by 0.87 Å", "move_over_0.5_Å": "2 Zn and 1 O", "bonds_broken": "1 Ga–O and 3 Zn–O", "bonds_made": "1 Zn–O"}, "atoms_within_3.5_Å_xyz": "O 0.74 0.24 -0.04; N -0.74 -0.24 0.04; Ga -1.25 1.20 -1.12; Zn -0.42 -2.17 -0.67; Ga 1.37 -0.21 -1.89; In -0.31 -1.01 2.14; Zn 0.99 2.14 0.51; O 0.07 1.16 -2.49; O 0.64 -2.58 0.99; O 0.42 -1.76 -2.35; O -0.69 2.85 -0.40; O 2.71 -1.18 -0.85; O -0.75 0.95 2.84; O 1.70 -0.69 2.74; In 2.69 -1.65 1.14", "its_own_atoms'_wavenumbers_cm⁻¹": [729, 640, 494, 431, 366, 268], "highest_filled_Kohn–Sham_level,_where_it's_over_the_valence_edge_and_lies_at_the_defect,_from_the_conduction_edge_eV": {"r²SCAN": -1.59, "HSE06": -2.66, "DD-PBE0": -3.78, "HISS": -3.57, "HSE06, relaxed": -2.59}, "formation_energy_eV": {"r²SCAN": 5.29, "HSE06": 5.4, "DD-PBE0": 5.9, "HISS": 5.94, "HSE06, relaxed": 5.39}, "of_which_the_images'_correction_in_r²SCAN_eV": 0.11, "to_add_for_a_free_energy_eV": {"against": "1 bar of N₂ and 0.2 bar of O₂", "100 °C": -0.03}}, {"charge": "0", "starting_structures": "8, of which 1 shared their charge with a band, or had no bond to hold it", "its_anions": [{"atom": "N", "its_metals_(and_how_many_O_each_has)": "Zn at 1.96 Å (3 O), Ga at 1.99 Å (4 O), In at 2.40 Å (5 O)", "Bader_charge_e": -1.11, "spin": 0.82}], "atoms_with_at_least_0.1_of_the_hole's_spin": [{"atom": "N", "its_metals_(and_how_many_O_each_has)": "Zn at 1.96 Å (3 O), Ga at 1.99 Å (4 O), In at 2.40 Å (5 O)", "Bader_charge_e": -1.11, "spin": 0.82, "is_the_defect's_own_atom": true}], "from_the_chosen_site_Å": 0.07, "film's_change": {"furthest_move": "O by 0.10 Å"}, "atoms_within_3.5_Å_xyz": "N 0.00 0.00 0.00; Zn -1.88 0.37 0.37; Ga 0.91 1.03 -1.43; In 1.85 -0.96 1.20; O 2.65 0.18 -0.61; O 1.53 0.94 2.18; Ga -0.22 1.27 2.56; O -0.60 1.49 -2.59; O -1.50 -0.08 2.66; O -0.99 2.53 1.45; O -2.67 -0.93 -1.24; Zn -1.26 -1.97 2.05; O -0.66 -1.26 -2.76; Ga -1.52 -2.42 -1.44; O 1.48 2.76 -0.84; O -1.46 -2.96 0.36; Ga -1.99 0.13 -2.75; O 0.64 -2.27 2.53", "formation_energy_eV": {"r²SCAN": 4.3, "HSE06": 4.36, "DD-PBE0": 4.37, "HISS": 4.43, "HSE06, relaxed": 4.36}}, {"charge": "−1", "starting_structures": "25", "it_is": "a nitride ion", "its_anions": [{"atom": "N", "its_metals_(and_how_many_O_each_has)": "Ga at 1.97 Å (4 O), Ga at 1.99 Å (4 O), Zn at 2.01 Å (4 O), In at 2.32 Å (5 O)", "Bader_charge_e": -1.57}], "from_the_chosen_site_Å": 0.37, "film's_change": {"furthest_move": "Ga by 0.93 Å", "move_over_0.5_Å": "1 Ga", "bonds_broken": "1 Ga–O"}, "atoms_within_3.5_Å_xyz": "N 0.00 0.00 0.00; Ga 0.89 1.20 -1.29; Ga -0.87 -1.53 -0.92; Zn -1.77 0.75 0.58; In 1.83 -0.68 1.26; O 2.68 0.44 -0.50; O -0.55 -0.89 -2.73; O -2.60 -0.69 -1.21; O -1.36 -2.61 0.57; O 1.59 1.24 2.28; Zn -1.19 -1.68 2.26; O -0.60 1.79 -2.44; Ga -0.16 1.55 2.68; O -1.45 0.22 2.81; O -1.00 2.74 1.53; O 0.32 -3.02 -1.39; Ga -1.99 0.41 -2.67; O 1.46 2.96 -0.69; O 0.71 -1.99 2.68", "its_own_atoms'_wavenumbers_cm⁻¹": [602, 495, 473], "highest_filled_Kohn–Sham_level,_where_it's_over_the_valence_edge_and_lies_at_the_defect,_from_the_conduction_edge_eV": {"HSE06": -2.48, "DD-PBE0": -3.57, "HISS": -3.3, "HSE06, relaxed": -2.51}, "formation_energy_eV": {"r²SCAN": 3.57, "HSE06": 3.27, "DD-PBE0": 2.82, "HISS": 3.06, "HSE06, relaxed": 3.24}, "of_which_the_images'_correction_in_r²SCAN_eV": 0.12, "to_add_for_a_free_energy_eV": {"against": "1 bar of N₂ and 0.2 bar of O₂"}}], "between_the_charges'_forms_in_r²SCAN_Å": {"+1 and 0": 2.3, "+1 and −1": 2.3, "0 and −1": 0.3}, "levels_from_the_conduction_edge_eV": {"(+1/−1)": {"r²SCAN": -0.86, "HSE06": -1.07, "DD-PBE0": -1.54, "HISS": -1.44, "HSE06, relaxed": -1.08}, "(+1/0)": {"r²SCAN": -0.99, "HSE06": -1.04, "DD-PBE0": -1.54, "HISS": -1.5, "HSE06, relaxed": -1.03}, "(0/−1)": {"r²SCAN": -0.73, "HSE06": -1.09, "DD-PBE0": -1.55, "HISS": -1.38, "HSE06, relaxed": -1.12}}, "those_levels_over_the_valence_edge_eV": {"(+1/−1)": {"r²SCAN": 1.12, "HSE06": 2.07, "DD-PBE0": 2.73, "HISS": 2.63, "HSE06, relaxed": 2.09}, "(+1/0)": {"r²SCAN": 0.99, "HSE06": 2.1, "DD-PBE0": 2.74, "HISS": 2.57, "HSE06, relaxed": 2.14}, "(0/−1)": {"r²SCAN": 1.25, "HSE06": 2.04, "DD-PBE0": 2.73, "HISS": 2.69, "HSE06, relaxed": 2.05}}, "correlation_energy_U,_the_second_electron's_level_less_the_first's_eV": {"r²SCAN": 0.26, "HSE06": -0.06, "DD-PBE0": -0.01, "HISS": 0.13, "HSE06, relaxed": -0.09}, "stablest_of_these_charges_at_the_conduction_edge,_before_any_hop": {"r²SCAN": "−1", "HSE06": "−1", "DD-PBE0": "−1", "HISS": "−1", "HSE06, relaxed": "−1"}, "those_methods_agree_on_it": true, "formation_energy_of_this_site's_bare_vacancy,_before_any_settling_elsewhere,_by_charge_eV": {"+2": {"r²SCAN": 3.22, "HSE06": 3.48, "DD-PBE0": 4.5, "HISS": 4.57, "HSE06, relaxed": 3.52}, "0": {"r²SCAN": 3.85, "HSE06": 3.73, "DD-PBE0": 3.86, "HISS": 4.31, "HSE06, relaxed": 3.68}}, "energy_of_filling_it_from_½N₂,_with_electrons_at_the_conduction_edge_eV": {"from charge 0 to −1": {"r²SCAN": -0.29, "HSE06": -0.46, "DD-PBE0": -1.04, "HISS": -1.26, "HSE06, relaxed": -0.44}, "from charge +2 to −1": {"r²SCAN": 0.35, "HSE06": -0.21, "DD-PBE0": -1.69, "HISS": -1.51, "HSE06, relaxed": -0.28}}, "note_on_the_runs": "A run of rough relaxations has up to four, with the time of all and the steps of the longest.", "run_times": ["rough r²SCAN relaxations of a search, in our DFT code, 40 runs (174 atoms): 63 to 1,360 s each on 4 vCPUs (AMD EPYC, Intel Xeon).", "relaxations with a learned potential, and not DFT, 2 runs (174 atoms): 7 s each on one shared H100.", "r²SCAN relaxation and single point, in our DFT code, 4 runs (174 atoms): 246 to 974 s each on 8 vCPUs (AMD EPYC, Intel Xeon).", "single points in HSE06, DD-PBE0, HISS, with the search for lower states, in our DFT code, 3 runs (174 atoms): 43 to 92 s each on one H100.", "HSE06 relaxation and single point, in our DFT code, 3 runs (174 atoms): 25 to 46 s each on one H100.", "r²SCAN force constants by finite differences, in our DFT code, 3 runs (174 atoms): 177 to 481 s each on 8 vCPUs (AMD EPYC).", "the molecule N₂ in each method, with its modes, in our DFT code (2 atoms): 301 s on 8 vCPUs (Intel Xeon).", "the molecule O₂ in each method, in our DFT code (2 atoms): 68 s on one H200.", "single points in HSE06, DD-PBE0, HISS, with the search for lower states, in our DFT code (174 atoms): 748 s on 16 vCPUs (AMD EPYC).", "HSE06 relaxation and single point, in our DFT code (174 atoms): 477 s on 16 vCPUs (AMD EPYC).", "single points in r²SCAN, HSE06, DD-PBE0, HISS, with the search for lower states, in our DFT code (174 atoms): 3,505 s on 32 vCPUs (Intel Xeon).", "single points in HSE06, with the search for lower states, in our DFT code (174 atoms): 40 s on one H100."]}